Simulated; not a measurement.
{"title": "GeCl₄(g) → GeCl₃* + Cl*, at neighbouring atoms of two dimers in one row (bare Ge and bare Ge) on otherwise H-covered Si(001)-2×1", "sort": "dissociative adsorption", "process": "epitaxy on Si from the vapour, or its doping, pretreatment or contamination", "equation": "GeCl₄(g) → GeCl₃* + Cl*", "surface": "H-covered Si(001)-2×1: rows of dimers, eight to a cell. Each dangling bond bears H, except at the reacting site. The site is neighbouring atoms of two dimers in one row (Ge and Ge), which are bare. What it costs to uncover a site isn't counted. In the equation, * marks a group on the surface.", "molecules": ["germanium tetrachloride"], "series": [{"series": "dissociative adsorption, as the reaction changes (crystal: Si; face: (001)-2×1; cover of the other sites: H; at neighbouring atoms of two dimers in one row (bare Ge and bare Ge))", "what_changes": "the reaction", "here": "GeCl₄(g) → GeCl₃* + Cl*"}, {"series": "dissociative adsorption, as the site's atoms change (reaction: GeCl₄(g) → GeCl₃* + Cl*; crystal: Si; face: (001)-2×1; cover of the other sites: H; site: neighbouring atoms of two dimers in one row)", "what_changes": "the site's atoms", "here": "at neighbouring atoms of two dimers in one row (bare Ge and bare Ge)"}, {"series": "dissociative adsorption, as the site changes (reaction: GeCl₄(g) → GeCl₃* + Cl*; crystal: Si; face: (001)-2×1; cover of the other sites: H; site's atoms: Ge and Ge)", "what_changes": "the site", "here": "at neighbouring atoms of two dimers in one row (bare Ge and bare Ge)"}], "method": {"slab": "The slab has 7 atomic layers, and was built at the bulk's r²SCAN+rVV10 lattice constants. Its lowest two layers are held, as is the underside's ending of H. The top's reconstruction and cover were chosen, and weren't tested against others. For this record DFT relaxed all but the 64 held atoms of the slab's 158 (Ge₂Si₁₁₀H₄₆), in a periodic cell of 15.37 by 15.37 Å at 90° (2.36 nm²) that is 27.5 Å high.", "dft": "Plane-wave PAW DFT in our DFT code, with a cutoff of 510 eV (around which the plane waves fade out), the single k-point (0.25, 0.25), Gaussian smearing of 0.02 eV and a dipole correction. Each gas is one molecule in a box, at the same cutoff. Structures were converged on r²SCAN+rVV10's own forces, to 0.03 eV/Å unless a doubt says otherwise, by our optimiser, in which a learned potential only chooses the next point. Each energy is then a single point with a search for lower electronic states, magnetic ones included. The values in HSE06-D3(BJ), rev-vdW-DF2 and RPBE are such single points on r²SCAN+rVV10's structures, and not those methods' own minima or saddles. RPBE has no dispersion term, so can put a state that dispersion binds, as it does a large adsorbed molecule, far too high.", "search": "Paths were searched with the potential PET-MAD (PET-MAD-S 1.6, learned from r²SCAN without spin), with D3(BJ) added. From 2 choices of reacting atoms it relaxed 102 poses with the bonds half made, tried to climb from 8 of them to saddles, and drove the bonds from 10 other starts, and found 10 paths, repeats included. DFT puts this surface lowest with opposed spins on its two bare atoms, but the potential knows no spin and searched on the closed shell's structure, so a radical's route could have been missed. 3 of the lowest paths were then tried in DFT. The record gives one that runs downhill from the gas if there is one, and otherwise the lowest, preferring those without side reactions. Each saddle has a negative curvature in DFT, and was followed down on both sides. A lower path, or another reaction altogether, may exist. Any barrier between the gas and the path's start wasn't searched for in DFT.", "zero_point_terms": "They are harmonic, from the vibrations of 14 atoms at and around the reacting bonds, with all the others held. Each is for r²SCAN+rVV10's own states, and needn't suit a method whose value is between others."}, "known_errors": ["This sort of step missed our check against measurements. Against 3 measured activation energies of hydrides' and HCl's sticking on Si(001) and Ge(001), with zero-point terms added and the lowest of our mechanisms for each, r²SCAN+rVV10 was off by 0.33 eV on average (98% of their mean size), and too low in each. On the same structures the error was 0.26 eV (77%) in HSE06-D3(BJ), 0.21 eV (62%) in rev-vdW-DF2, 0.19 eV (57%) in RPBE. An apparent activation energy of sticking is only a rough measure of the saddle's energy from the gas.", "In 94 random steps of this kind, a second search with two to four times the tries found a path more than 0.1 eV lower, or one with no barrier, in 6, where barriers averaged 1.0 eV. Six slower ones hadn't ended, and neither search can find a mechanism that wasn't among its routes.", "On our structures, mostly of non-metals, VASP's single points repeated 133 of r²SCAN+rVV10's barriers to 0.008 eV on average (1% of their mean size), and 159 reaction energies to 0.012 eV (1%). A finer k-mesh moved such values by under 0.01 eV on average (under 1%), and by 0.17 eV at most.", "Energies are electronic ones, extrapolated to no smearing, with no zero-point, thermal or entropy terms and no spin–orbit coupling. They hold for this slab and coverage, and the slab's size wasn't varied for this case."], "doubts": ["Some of these results are doubtful; see the notes after them."], "reacting_bonds": {"site_and_mechanism": "GeCl₃ goes to a surface Ge atom and Cl to the other", "bonds_to_form": ["Ge159–Ge11", "Cl160–Ge15"], "bonds_to_break": ["Ge159–Cl160"]}, "outcome": "One saddle was found on the path.", "values": [{"quantity": "barrier", "definition": "The energy of the saddle less that of intermediate 1.", "eV": {"r²SCAN+rVV10": 0.18, "HSE06-D3(BJ)": 0.23, "rev-vdW-DF2": 0.07, "RPBE": 0.39}, "agreement": "The slab's 3 methods with dispersion span 0.16 eV, or 89% of r²SCAN+rVV10's value.", "zero_point_term_to_add_eV": {"r²SCAN+rVV10": -0.01}}, {"quantity": "saddle's energy from the gas", "definition": "The energy of the saddle less that of the reactants apart. It's negative where the saddle lies below the gas's level.", "eV": {"r²SCAN+rVV10": -0.19, "HSE06-D3(BJ)": -0.29, "rev-vdW-DF2": -0.31, "RPBE": 0.61}, "agreement": "The slab's 3 methods with dispersion agree on the sign, and span 0.12 eV, or 63% of r²SCAN+rVV10's value. RPBE, without dispersion, has the opposite sign to r²SCAN+rVV10.", "zero_point_term_to_add_eV": {"r²SCAN+rVV10": 0.0}}, {"quantity": "reverse barrier", "definition": "The energy of the saddle less that of the path's end. In RPBE, another of the path's saddles or minima gives a larger value, which is the one given.", "eV": {"r²SCAN+rVV10": 2.48, "HSE06-D3(BJ)": 2.66, "rev-vdW-DF2": 2.32, "RPBE": 2.36}, "agreement": "The slab's 3 methods with dispersion span 0.34 eV, or 14% of r²SCAN+rVV10's value.", "zero_point_term_to_add_eV": {"r²SCAN+rVV10": -0.02}}, {"quantity": "largest rise", "definition": "Each method's own largest rise from one state to a later one, between the reactants and the products, among the states that it calculated. In r²SCAN+rVV10 it's from intermediate 1 to the saddle.", "eV": {"r²SCAN+rVV10": 0.18, "HSE06-D3(BJ)": 0.23, "rev-vdW-DF2": 0.07, "RPBE": 0.61}, "agreement": "The slab's 3 methods with dispersion span 0.16 eV, or 89% of r²SCAN+rVV10's value.", "zero_point_term_to_add_eV": {"r²SCAN+rVV10": -0.01}}, {"quantity": "adsorption energy", "definition": "The energy of intermediate 1 less that of the reactants apart. It's negative where the gas binds, before it reacts. Only places near the reacting sites were searched.", "eV": {"r²SCAN+rVV10": -0.37, "HSE06-D3(BJ)": -0.52, "rev-vdW-DF2": -0.38, "RPBE": 0.22}, "agreement": "The slab's 3 methods with dispersion agree on the sign, and span 0.15 eV, or 41% of r²SCAN+rVV10's value. RPBE, without dispersion, has the opposite sign to r²SCAN+rVV10.", "zero_point_term_to_add_eV": {"r²SCAN+rVV10": 0.01}}, {"quantity": "reaction energy", "definition": "The energy of the path's end less that of the reactants apart. It's negative where the step releases energy. The product is the minimum in which this path ends, and may not be the lowest.", "eV": {"r²SCAN+rVV10": -2.67, "HSE06-D3(BJ)": -2.95, "rev-vdW-DF2": -2.63, "RPBE": -1.7}, "agreement": "The slab's 3 methods with dispersion agree on the sign, and span 0.32 eV, or 12% of r²SCAN+rVV10's value. RPBE, without dispersion, has the same sign as r²SCAN+rVV10.", "zero_point_term_to_add_eV": {"r²SCAN+rVV10": 0.02}}], "rate_constants": {"about": "log₁₀ of rates in s⁻¹ over one saddle at one site, by harmonic transition-state theory. Each takes its method's energies, and r²SCAN+rVV10's quantum vibrations of the atoms that the zero-point terms cover, with those under 50 cm⁻¹ raised to that. The spread is that of the methods with dispersion. It isn't the whole error, since tunnelling, other paths, anharmonic motion and the other atoms' entropy are left out. None is given where a barrier is too low for the theory, or from a molecule that the method binds by under 3kT. They haven't been checked against measurements, and aren't rates of growth or etching.", "tables": [{"of": "From the gas over the saddle. It's for a free site and an ideal gas at 1 Torr, and holds while adsorbed molecules mostly desorb again. None is given where they would mostly fill the site.", "rates": [{"celsius": 400, "log10_per_second": {"r²SCAN+rVV10": 2.6, "HSE06-D3(BJ)": 3.3, "rev-vdW-DF2": 3.5, "RPBE": -3.4}, "spread_in_decades": 0.9}, {"celsius": 600, "log10_per_second": {"r²SCAN+rVV10": 2.5, "HSE06-D3(BJ)": 3.1, "rev-vdW-DF2": 3.2, "RPBE": -2.1}, "spread_in_decades": 0.7}, {"celsius": 800, "log10_per_second": {"r²SCAN+rVV10": 2.5, "HSE06-D3(BJ)": 2.9, "rev-vdW-DF2": 3.0, "RPBE": -1.3}, "spread_in_decades": 0.5}, {"celsius": 1000, "log10_per_second": {"r²SCAN+rVV10": 2.5, "HSE06-D3(BJ)": 2.9, "rev-vdW-DF2": 3.0, "RPBE": -0.7}, "spread_in_decades": 0.5}]}, {"of": "From intermediate 1 over the saddle. The molecule can desorb instead, so this doesn't rank gases by how readily they react.", "rates": [{"celsius": 400, "log10_per_second": {"r²SCAN+rVV10": 11.1, "HSE06-D3(BJ)": 10.7, "rev-vdW-DF2": 12.0, "RPBE": null}, "spread_in_decades": 1.3}, {"celsius": 600, "log10_per_second": {"r²SCAN+rVV10": 11.4, "HSE06-D3(BJ)": 11.1, "rev-vdW-DF2": 12.1, "RPBE": null}, "spread_in_decades": 1.0}, {"celsius": 800, "log10_per_second": {"r²SCAN+rVV10": 11.6, "HSE06-D3(BJ)": 11.4, "rev-vdW-DF2": 12.2, "RPBE": null}, "spread_in_decades": 0.8}, {"celsius": 1000, "log10_per_second": {"r²SCAN+rVV10": 11.8, "HSE06-D3(BJ)": 11.6, "rev-vdW-DF2": 12.2, "RPBE": null}, "spread_in_decades": 0.6}]}, {"of": "Backwards from the path's end over the saddle. In RPBE another saddle or minimum gives a larger rise, so there the step is probably slower.", "rates": [{"celsius": 400, "log10_per_second": {"r²SCAN+rVV10": -5.7, "HSE06-D3(BJ)": -7.0, "rev-vdW-DF2": -4.5, "RPBE": -4.4}, "spread_in_decades": 2.5}, {"celsius": 600, "log10_per_second": {"r²SCAN+rVV10": -1.4, "HSE06-D3(BJ)": -2.4, "rev-vdW-DF2": -0.5, "RPBE": -0.4}, "spread_in_decades": 1.9}, {"celsius": 800, "log10_per_second": {"r²SCAN+rVV10": 1.2, "HSE06-D3(BJ)": 0.4, "rev-vdW-DF2": 2.0, "RPBE": 2.1}, "spread_in_decades": 1.6}, {"celsius": 1000, "log10_per_second": {"r²SCAN+rVV10": 3.1, "HSE06-D3(BJ)": 2.4, "rev-vdW-DF2": 3.7, "RPBE": 3.8}, "spread_in_decades": 1.3}]}]}, "notes": ["Where two minima follow each other on the path, the saddle between them wasn't located. They can differ in conformation or in bonding.", "In the potential, 3 of the 10 paths that were found reached the product with no saddle.", "In rev-vdW-DF2 the atoms' moments differ much from r²SCAN+rVV10's in the saddle."], "states": {"about": "All of these are r²SCAN+rVV10's, unless a key names another method. An atom's number is its place in the cell, and a bonded neighbour is any atom within about 1.3 times the sum of the covalent radii, which at a saddle can be a mere contact. Energies count from the surface before the step, with any arriving gas far away. An imaginary wavenumber is from DFT's curvature along a direction that the optimiser's model gave, so its size is a lower limit. Stiff vibrations are the harmonic ones above 1300 cm⁻¹, of the atoms around the reacting bonds alone. Bader's charges are left out where their basins were doubtful, and on a slab with covalent bonds between like atoms, where their signs can mislead. Löwdin's are on another scale, and are too positive by the electrons that their orbitals miss, as their mean shows. Atoms' moments are Hirshfeld's. A slab's gap and edges are those of the whole thin slab at its k-points, surface states and underside included, so they aren't the material's own. Those points omit Γ, so they can overstate even the slab's gap, and serve only to compare states. Where a molecule has no bound empty level, its LUMO is a state of its box. The dipole is the whole cell's, and is positive where its positive end is on top.", "in_order": [{"state": "the surface before the step", "is": "a minimum", "stiff_vibrations_per_cm": [2158, 2161], "bonded_neighbours_Å": {"Ge11": "Si27 2.38, Si23 2.39, Si12 2.46", "Ge15": "Si27 2.38, Si31 2.39, Si16 2.45"}, "loewdin_charges_e": {"Ge11": -0.05, "Ge15": -0.05, "mean of all atoms": 0.04}, "moments_muB": {"cell": 0.0, "Ge15": -0.51, "Ge11": 0.51}, "gap_eV": {"r²SCAN+rVV10": 1.06, "HSE06-D3(BJ)": 1.41}, "band_edges_from_the_vacuum_eV": {"r²SCAN+rVV10": {"highest_filled": -5.12, "lowest_empty": -4.06}, "HSE06-D3(BJ)": {"highest_filled": -5.27, "lowest_empty": -3.87}}, "dipole_e_Å": 0.19}, {"state": "the arriving gas", "is": "a molecule of GeCl₄", "lengths_Å": {"Ge159–Cl160": 2.11}, "bonded_neighbours_Å": {"Ge159": "Cl160 2.11, Cl161 2.11, Cl162 2.11, Cl163 2.11", "Cl160": "Ge159 2.11"}, "loewdin_charges_e": {"Ge159": 1.06, "Cl160": -0.19, "mean of all atoms": 0.06}, "homo_lumo_gap_eV": {"r²SCAN+rVV10": 5.29, "HSE06-D3(BJ)": 6.33}}, {"state": "the path's start", "is": "a minimum", "energy_eV": -0.37, "lengths_Å": {"Ge159–Ge11": 4.03, "Cl160–Ge15": 3.54, "Ge159–Cl160": 2.13}}, {"state": "intermediate 1", "is": "a minimum", "energy_eV": -0.37, "lengths_Å": {"Ge159–Ge11": 3.88, "Cl160–Ge15": 3.74, "Ge159–Cl160": 2.12}, "stiff_vibrations_per_cm": [2152, 2163], "bonded_neighbours_Å": {"Ge11": "Si27 2.38, Si23 2.38, Si12 2.45", "Ge15": "Si27 2.38, Si31 2.39, Si16 2.46", "Ge159": "Cl162 2.12, Cl163 2.12, Cl160 2.12, Cl161 2.12", "Cl160": "Ge159 2.12"}, "loewdin_charges_e": {"Ge11": -0.07, "Ge15": -0.06, "Ge159": 1.04, "Cl160": -0.18, "mean of all atoms": 0.04}, "moments_muB": {"cell": 0.0, "Ge15": -0.49, "Ge11": 0.45}, "gap_eV": {"r²SCAN+rVV10": 0.99, "HSE06-D3(BJ)": 1.34}, "dipole_e_Å": 0.23}, {"state": "the saddle", "is": "a saddle", "energy_eV": -0.19, "lengths_Å": {"Ge159–Ge11": 2.99, "Cl160–Ge15": 3.53, "Ge159–Cl160": 2.16}, "angles_deg": {"Cl160–Ge159–Ge11": 83, "Ge159–Cl160–Ge15": 112}, "imaginary_wavenumber_per_cm": 97, "stiff_vibrations_per_cm": [2168, 2182], "bonded_neighbours_Å": {"Ge11": "Si27 2.39, Si23 2.40, Si12 2.45, Ge159 2.99", "Ge15": "Si27 2.36, Si31 2.38, Si16 2.45", "Ge159": "Cl162 2.16, Cl160 2.16, Cl161 2.17, Cl163 2.17, Ge11 2.99", "Cl160": "Ge159 2.16"}, "loewdin_charges_e": {"Ge11": -0.05, "Ge15": 0.01, "Ge159": 0.94, "Cl160": -0.2, "mean of all atoms": 0.04}, "moments_muB": {"cell": 0.0, "Ge15": -0.42, "Ge11": 0.24}, "gap_eV": {"r²SCAN+rVV10": 0.54, "HSE06-D3(BJ)": 0.76}, "dipole_e_Å": -0.32}, {"state": "intermediate 2", "is": "a minimum", "energy_eV": -2.64, "lengths_Å": {"Ge159–Ge11": 2.43, "Cl160–Ge15": 2.18, "Ge159–Cl160": 4.02}, "stiff_vibrations_per_cm": [2181, 2182], "bonded_neighbours_Å": {"Ge11": "Si27 2.39, Si23 2.40, Si12 2.45, Ge159 2.43", "Ge15": "Cl160 2.18, Si31 2.38, Si27 2.39, Si16 2.46", "Ge159": "Cl163 2.15, Cl162 2.16, Cl161 2.16, Ge11 2.43", "Cl160": "Ge15 2.18"}, "loewdin_charges_e": {"Ge11": -0.08, "Ge15": 0.25, "Ge159": 0.8, "Cl160": -0.26, "mean of all atoms": 0.04}, "gap_eV": {"r²SCAN+rVV10": 1.98, "HSE06-D3(BJ)": 2.43}, "dipole_e_Å": -0.46}, {"state": "the path's end", "is": "a minimum", "energy_eV": -2.67, "lengths_Å": {"Ge159–Ge11": 2.44, "Cl160–Ge15": 2.18, "Ge159–Cl160": 4.57}, "stiff_vibrations_per_cm": [2174, 2181], "bonded_neighbours_Å": {"Ge11": "Si27 2.39, Si23 2.40, Si12 2.45, Ge159 2.44", "Ge15": "Cl160 2.18, Si31 2.38, Si27 2.39, Si16 2.45", "Ge159": "Cl162 2.14, Cl161 2.17, Cl163 2.17, Ge11 2.44", "Cl160": "Ge15 2.18"}, "loewdin_charges_e": {"Ge11": -0.07, "Ge15": 0.25, "Ge159": 0.8, "Cl160": -0.26, "mean of all atoms": 0.04}, "gap_eV": {"r²SCAN+rVV10": 1.98, "HSE06-D3(BJ)": 2.43}, "dipole_e_Å": -0.41}]}, "structures": {"about": "Positions in Å of the reacting groups and the atoms that hold them, with the vacuum along +z. The slab is periodic in its plane, so two bonded atoms may be printed a cell apart. The minima and saddles are r²SCAN+rVV10's.", "the path's start": "Ge11 8.49 7.76 14.63; Si12 10.91 7.71 14.95; Ge15 8.29 11.57 15.35; Si16 10.78 11.54 15.03; Si23 7.76 5.69 13.74; Si27 7.75 9.81 13.78; Si31 7.81 13.40 13.81; Ge159 7.29 6.96 18.39; Cl160 7.46 8.91 17.54; Cl161 9.17 5.98 18.21; Cl162 6.74 7.11 20.43; Cl163 5.82 5.86 17.33", "the saddle": "Ge11 8.48 7.68 15.03; Si12 10.93 7.68 14.98; Ge15 8.44 11.55 14.91; Si16 10.89 11.54 14.98; Si23 7.79 5.74 13.79; Si27 7.76 9.59 13.79; Si31 7.78 13.51 13.74; Ge159 8.02 7.91 17.98; Cl160 9.29 9.65 17.77; Cl161 9.07 6.01 17.90; Cl162 7.61 8.00 20.09; Cl163 5.99 8.04 17.23", "the path's end": "Ge11 8.44 7.67 14.98; Si12 10.89 7.68 15.00; Ge15 8.42 11.58 14.96; Si16 10.88 11.54 15.00; Si23 7.80 5.71 13.76; Si27 7.75 9.62 13.78; Si31 7.79 13.52 13.72; Ge159 7.64 7.16 17.22; Cl160 7.60 11.72 16.98; Cl161 9.15 5.92 18.15; Cl162 7.14 8.65 18.68; Cl163 5.87 5.90 17.09"}, "notes_on_the_results": {"doubts": ["Another proposed path, which might be lower, came to nothing in DFT. It reacted in another way first."]}, "run_times": ["relaxations with the learned potential PET-MAD and D3(BJ) (158 atoms): 22 s on 8 vCPUs (Intel Xeon).", "r²SCAN+rVV10 relaxation in our DFT code, with the learned potential PET-MAD choosing the steps, 5 runs (158 to 163 atoms): 63 to 573 s each on 16 vCPUs (AMD EPYC, Intel Xeon).", "r²SCAN+rVV10 single point in our DFT code, with a search for lower electronic states, 10 runs (158 to 163 atoms): 145 to 441 s each on 16 vCPUs (AMD EPYC, Intel Xeon).", "search for the step's paths with the learned potential PET-MAD and D3(BJ) (163 atoms): 2,608 s on 16 vCPUs (AMD EPYC).", "r²SCAN+rVV10 relaxation of a molecule in our DFT code, with the learned potential PET-MAD choosing the steps (5 atoms): 18 s on 8 vCPUs (AMD EPYC).", "r²SCAN+rVV10 single point of a molecule in our DFT code, with a search for lower electronic states (5 atoms): 20 s on 8 vCPUs (AMD EPYC).", "r²SCAN+rVV10 search for saddles and their ends in our DFT code, with the learned potential PET-MAD choosing the steps (163 atoms): 23,847 s on 16 vCPUs (AMD EPYC).", "rev-vdW-DF2 single point of a molecule in our DFT code, with a search for lower electronic states (5 atoms): 14 s on 8 vCPUs (AMD EPYC).", "RPBE single point of a molecule in our DFT code, with a search for lower electronic states (5 atoms): 8 s on 8 vCPUs (AMD EPYC).", "HSE06-D3(BJ) single point of a molecule in our DFT code, with a search for lower electronic states (5 atoms): 18 s on 8 vCPUs (AMD EPYC).", "rev-vdW-DF2 single point in our DFT code, with a search for lower electronic states (158 atoms): 190 s on 16 vCPUs (AMD EPYC).", "RPBE single point in our DFT code, with a search for lower electronic states (158 atoms): 163 s on 16 vCPUs (AMD EPYC).", "HSE06-D3(BJ) single point in our DFT code, with a search for lower electronic states (158 atoms): 21 s on one H200.", "rev-vdW-DF2 single points on 4 structures in our DFT code, with a search for lower electronic states (163 atoms): 931 s on 16 vCPUs (AMD EPYC).", "RPBE single points on 4 structures in our DFT code, with a search for lower electronic states (163 atoms): 688 s on 16 vCPUs (AMD EPYC).", "HSE06-D3(BJ) single points on 4 structures in our DFT code, with a search for lower electronic states (163 atoms): 108 s on one H200.", "r²SCAN+rVV10 force constants by finite differences in our DFT code, 5 runs (158 to 163 atoms): 1,512 to 5,398 s each on 16 vCPUs (AMD EPYC).", "r²SCAN+rVV10 force constants by finite differences in our DFT code (5 atoms): 67 s on 8 vCPUs (AMD EPYC)."]}